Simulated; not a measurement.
{"formula": "LiAg3Br4", "space_group": "I-42m", "property": "relaxed structure and formation energy", "method": {"name": "r²SCAN+rVV10", "program": "dft"}, "notes": ["A learned potential took the relaxation's first steps, and DFT finished it. No distortion of lower symmetry was looked for, except any that an order of spins or orbitals brings, so the crystal may be unstable against one.", "The hull is built from a list of measured and predicted phases of these elements, in the same method. Most of those were relaxed by a learned potential and then loosely by DFT, which in a few left the potential's cell as it was.", "In our tests the cohesive energies of 22 transition metals missed by 0.4 eV per atom on average, and a compound carries its elements' errors in proportion.", "A label such as Ag1 counts that element's sites, in the structure's order.", "The formation energy is relative to bcc Li, fcc Ag and solid Br₂.", "Our list of phases has no other structure of this formula, so none was compared.", "r²SCAN+rVV10 puts Cu's and Ag's filled d levels too high, so such a compound's gap is typically 1 to 2 eV too narrow, and can close."], "values": {"formation_energy_eV_per_atom": -0.699, "energy_above_hull_meV_per_atom": 62, "cohesive_energy_eV_per_atom": 2.83, "band_gap_eV": 2.12, "gap_is_direct": true, "least_direct_gap_eV": 2.12, "density_g_per_cm3": 4.79, "volume_Å3_per_atom": 28.16, "magnetic_order": "none", "dimensions_of_bonding": 3, "is_polar": false, "nearest_neighbours_Å": {"Li–Br": 2.5, "Ag–Br": 2.68}, "neighbours": {"Li": "4 Br at 2.50 Å [LiBr₄ tetrahedron]", "Ag1": "4 Br at 2.69 Å [AgBr₄ tetrahedron, angles 106 to 116°]", "Ag2": "4 Br at 2.68 Å [AgBr₄ tetrahedron]", "Br": "1 Li at 2.50 Å and 3 Ag (2 at 2.68 and 1 at 2.69 Å)"}, "lowest_mixture_of_other_formulas": [{"formula": "AgBr", "space_group": "Fm-3m", "share_of_atoms": 0.75, "formation_energy_eV_per_atom": -0.436, "structure_is_from": "the Materials Project"}, {"formula": "LiBr", "space_group": "Fm-3m", "share_of_atoms": 0.25, "formation_energy_eV_per_atom": -1.736, "structure_is_from": "the Materials Project"}], "energy_above_that_mixture_meV_per_atom": 62}, "structure": {"cell": {"a": 6.112, "c": 12.062}, "sites": [["Li", "2a", 0, 0, 0], ["Ag", "2b", 0, 0, 0.5], ["Ag", "4d", 0, 0.5, 0.25], ["Br", "8i", 0.2367, 0.2367, 0.1187]], "relaxed_in": "r²SCAN+rVV10", "before_relaxation": {"source": "a calculated one from the Alexandria database", "space_group": "I-42m", "cell": {"a": 6.222, "c": 12.309}, "sites": [["Li", "2a", 0, 0, 0], ["Ag", "2b", 0, 0, 0.5], ["Ag", "4d", 0, 0.5, 0.25], ["Br", "8i", 0.2381, 0.2381, 0.1194]]}}, "notes_on_the_results": {"notes": ["Through its 4 Br, Li shares corners with 12 Ag. Through its 4 Br, each Ag shares corners with 4 Li and 8 Ag (Ag–Br–Ag 106 to 107°).", "The relaxed crystal is itself among the listed phases, one from Alexandria.", "No moments survive from a start with parallel spins.", "The band gap is direct, at Γ."], "on_the_method": {"known_error": "On compounds with a large volume per atom in our tests, it missed measured formation enthalpies by 0.06 eV per atom and volumes by 1.7% on average. Its competing phases and elements may have used any of our builds. Put on one zero, their energies agreed within 0.13 meV per atom in nine of ten, but about one magnetic run in fifty ended in another state."}}, "run_times": {"relaxation_and_ground_state": ["The learned potential PET-MAD, first guess at the structure, which DFT may not use (8 atoms): 11 s on 4 vCPUs (Intel Xeon).", "r²SCAN+rVV10 single point, 2 runs (8 atoms): 9 s (36 k-points, spin-polarised) and 20 s (200 k-points) on 4 vCPUs (Intel Xeon).", "r²SCAN+rVV10 relaxation (8 atoms, 36 k-points, 5 steps): 10 s on 4 vCPUs (Intel Xeon).", "r²SCAN+rVV10 single point with band energies, 2 runs (8 atoms, 75 k-points): 7 s (bands at 3 k-points) and 15 s (bands at 49 k-points) on 4 vCPUs (Intel Xeon).", "Together these used 4.8 vCPU-minutes."]}}